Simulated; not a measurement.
{"compound": "Cu(hfac)2(C4H4N2)", "formula": "C14H6CuF12N2O4", "g_per_mol": 557.7, "ligands_with_charges_guessed_from_their_bond_lengths": {"hfac": "FC(F)(F)C(=O)C=C([O-])C(F)(F)F, bound by 2 O", "C4H4N2": "c1cncnc1, bound by 1 N"}, "crystal": "The start is a measured structure (at 120 K, Yasui et al., 2001, doi:10.1107/S0108768101013568; COD 2103751). As it's used here, it's in I4_1cd and is made of molecules that are joined by long bonds, with 8 C14H6CuF12N2O4 in a primitive cell.", "method": "Plane-wave PAW DFT in VASP 6.6.1, at 520 eV, without spin–orbit coupling. rev-vdW-DF2 relaxed the crystal, with its cell and in its starting symmetry unless a mode at Γ proved clearly unstable, and the free molecule. r²SCAN-D4, r²SCAN+rVV10 and, in all but the dearest crystals, PBE0-D4 are single points on those structures. The compound is taken to stay this crystal and to evaporate whole: melting, other crystal forms, the loss of a ligand and decomposition weren't calculated, so a value doesn't show that it can be sublimed. Each molecule is in a cube that keeps it over 9 Å from its images, with a dipole correction. The crystal's k-mesh is 1×1×1 for its energies, in a primitive cell of 17.0×17.0×17.0 Å, and repeats over at least 10.5 Å for its relaxation. This crystal has no PBE0-D4, as it would probably have taken over 10 hours on the one machine of 32 CPUs that a run has. No larger or smaller molecule was tried in the vapour. Its vibrations weren't calculated, so it has no vapour pressure, and the crystal's stability is untested.", "known_errors": ["In a check against measurements, rev-vdW-DF2 met our marks for enthalpies and temperatures, but missed our mark for changes between like compounds. They're mostly halides, carbonyls, cyclopentadienyls and β-diketonates, with no amide or alkoxide. Some vibrations, single points and gases' shapes were redone after its first scores.", "On 69 measured crystals the enthalpy's mean error was 13% in rev-vdW-DF2, 13% in r²SCAN-D4, 19% in r²SCAN+rVV10 and 11% in PBE0-D4, with biases of +8%, +3%, +17% and +3%. Part of that is the measurements', as two of one compound differ by 13% on average, in the 39 that have several. In rev-vdW-DF2 the change between 92 like pairs was off by 14 kJ/mol (81% of its mean size), with the right sign in 40 of the 53 changes of 10 kJ/mol or more.", "On 29, the kelvins at which a measured pressure is reached were off by 8%, 12%, 8% and 12%, in that order of methods, and the pressures by a mean 1.0, 1.6, 1.0 and 1.7 powers of ten. For the 16 metal-organics, hypothetical packings included, log10 of the calculated pressure over the measured one averaged +1.2, +1.9, +0.1 and +2.4, and 9 M(acac)3's entropies of sublimation were 12 to 20% too high, which r²SCAN+rVV10's high enthalpies offset.", "Hypothetical packings were off by 24% in 25 enthalpies and 15% in 6 temperatures, in rev-vdW-DF2. The worst temperature, ZrBr4's, was off by -44%.", "A second DFT program, our DFT code, repeated 44 early crystals' static energies on the same structures. It differed by a mean 1.5% in r²SCAN+rVV10, but was always lower in rev-vdW-DF2: by 4 to 7% for compounds with carbon, and by up to 18% for halides.", "In small crystals, 680 eV (six tested) or finer grids (five) moved the static energies by 0.6% at most. Another 3 Å on the least vacuum and the mesh's least repeat (eleven) moved them by up to 0.3%, or 2% in SbI3. A larger cell for the vibrations moved six crystals' entropies by up to 1.6%, and their lowest optical modes by up to 7%, but in 39 whose first cell had forces of over 0.04 eV/Å it moved the entropy by up to 6%, and in 17 of those a low mode by 10 to 58%. ", "For a random 30 early molecules of over 35 atoms, a longer search of the gas's shapes, from another seed, gained at most 0.6 kJ/mol (0.3% of the static energy). "], "spin": {"net_unpaired_electrons": "1", "about": "The lowest that was found in r²SCAN, for the molecule in its starting shape. It's held in both phases, with the crystal's molecules parallel.", "others_in_kJ_per_mol_above_it": {"3": 248}}, "sublimation": [{"change": "Cu(hfac)2(C4H4N2), crystal → Cu(hfac)2(C4H4N2), gas", "static_energy_kJ_per_mol": {"rev-vdW-DF2": 138.2, "r²SCAN-D4": 142.5, "r²SCAN+rVV10": 166.8, "range": "28.6 kJ/mol, 19% of their mean size"}, "enthalpy_at_298_K_kJ_per_mol_guessed_as_2RT_less": {"rev-vdW-DF2": 133.2, "r²SCAN-D4": 137.5, "r²SCAN+rVV10": 161.8, "range": "28.6 kJ/mol, 20% of their mean size"}}], "parts_of_the_first_static_energy_kJ_per_mol": {"parting_the_rigid_molecules_in_rev-vdW-DF2": 159.5, "their_relaxing_in_the_gas_in_rev-vdW-DF2": -21.3, "the_D4_term_of_r²SCAN-D4": 76.3}, "in_rev-vdW-DF2": {"mean_bonds_Å": {"measured": {"Cu–N": 2.03, "Cu–O": 2.059}, "relaxed_crystal": {"Cu–N": 2.013, "Cu–O": 2.094}, "gas": {"Cu–N": 2.004, "Cu–O": 2.016}}, "crystal": {"density_g_per_cm3": 2.0, "short_contacts_between_molecules_Å": {"O···H": 2.33, "F···C": 2.94, "F···F": 2.65, "Cu···N": 2.39}, "space_group": "I4_1cd", "hall_symbol": "I 4bw -2c", "cell_Å_and_degrees": [18.337, 18.337, 22.038, 90.0, 90.0, 90.0], "fractional_sites": "Cu 0.1667 0.2482 0.0021; F 0.4463 0.9246 0.4019; F 0.4042 0.8285 0.4503; F 0.4563 0.8158 0.3612; F 0.1918 0.5035 0.0367; F 0.0766 0.5176 0.0600; F 0.1472 0.4521 0.1187; F 0.9796 0.1880 0.1438; F 0.9281 0.1136 0.0786; F 0.4285 0.7315 0.5612; F 0.6637 0.5388 0.3925; F 0.6801 0.4850 0.4806; F 0.5713 0.4883 0.4394; O 0.0685 0.2841 0.9342; O 0.1673 0.3515 0.0285; O 0.0827 0.2263 0.0562; O 0.1725 0.1453 0.9760; N 0.2705 0.2508 0.8332; N 0.2387 0.2715 0.9360; C 0.3291 0.2940 0.8401; C 0.3443 0.3283 0.8951; C 0.0541 0.3980 0.9872; C 0.0554 0.1087 0.0138; C 0.2273 0.2412 0.8813; C 0.2968 0.3154 0.9431; C 0.5349 0.8413 0.4466; C 0.1167 0.3990 0.0224; C 0.0424 0.1708 0.0491; C 0.1201 0.1004 0.9812; C 0.4603 0.8527 0.4142; C 0.1324 0.4683 0.0596; C 0.9694 0.1754 0.0839; C 0.6337 0.5278 0.4478; H 0.3641 0.3008 0.8004; H 0.3917 0.3636 0.9005; H 0.0177 0.4444 0.9904; H 0.0149 0.0656 0.0128; H 0.1794 0.2067 0.8758; H 0.3041 0.3400 0.9878"}, "gas": {"Cu(hfac)2(C4H4N2)": {"search": "The learned potential OrbMol-v2 relaxed 32 shaken starts, with any groups turned, and no other isomer tried. DFT relaxed the shape that it has in the crystal's start, and the potential's lowest. The second ended lower, by 1.2 kJ/mol.", "ligand_atoms_at_bonding_distance": "Cu has 1 N and 4 O", "dipole_D_in_r²SCAN": 6.67, "structure_Å": "Cu -0.056 -0.219 0.978; F 2.703 -1.149 -3.023; F 2.797 0.998 -3.476; F 0.894 -0.080 -3.673; F 3.096 3.060 2.050; F 3.105 3.899 0.020; F 1.318 4.097 1.277; F -3.307 2.783 -0.709; F -3.832 1.402 -2.335; F -1.863 2.375 -2.317; F -3.909 -3.096 -1.158; F -2.078 -4.037 -0.392; F -3.623 -3.340 1.006; O 0.994 -0.629 -0.900; O 1.110 1.307 1.341; O -1.248 1.034 0.037; O -1.320 -1.691 0.773; N 2.388 -1.523 4.171; N 0.992 -1.353 2.256; C 2.498 -2.840 3.951; C 1.872 -3.471 2.879; C 2.049 1.531 -0.878; C -2.762 -0.619 -0.821; C 1.648 -0.828 3.312; C 1.105 -2.676 2.037; C 1.643 0.299 -1.441; C 1.775 1.912 0.432; C -2.212 0.665 -0.697; C -2.285 -1.684 -0.058; C 2.023 0.024 -2.917; C 2.333 3.258 0.937; C -2.817 1.816 -1.528; C -2.987 -3.051 -0.163; H 3.111 -3.403 4.662; H 1.971 -4.541 2.701; H 2.626 2.215 -1.495; H -3.593 -0.780 -1.501; H 1.560 0.250 3.454; H 0.562 -3.077 1.180"}}}, "run_times": ["r²SCAN single point on a molecule, to choose its spin, in VASP, 2 runs (39 atoms): 113 to 236 s each on 16 vCPUs (AMD EPYC).", "rev-vdW-DF2 relaxation of a crystal and its cell in VASP, 2 runs (312 atoms): 8,356 to 10,925 s each on 32 vCPUs (AMD EPYC).", "single points on a crystal, up to r²SCAN+rVV10, in VASP (312 atoms): 6,010 s on 32 vCPUs (AMD EPYC).", "rev-vdW-DF2 single point on a molecule in its crystal's shape, in VASP (39 atoms): 357 s on 16 vCPUs (AMD EPYC).", "a search of a molecule's shapes, with the learned potential OrbMol-v2 (39 atoms): 148 s on 8 vCPUs (AMD EPYC).", "rev-vdW-DF2 relaxation of a molecule in VASP, 2 runs (39 atoms): 2,469 to 4,915 s each on 16 vCPUs (AMD EPYC).", "single points on a molecule, up to r²SCAN+rVV10, in VASP (39 atoms): 1,144 s on 16 vCPUs (AMD EPYC).", "single points on a molecule, up to PBE0, in VASP (39 atoms): 1,314 s on 16 vCPUs (AMD EPYC)."]}